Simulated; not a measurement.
{"formula": "YFeO3", "space_group": "R-3c", "property": "refractive index and optical absorption", "method": {"name": "r²SCAN+U by independent particles, moved to HSE06's gap, without excitons, local fields, phonons or spin–orbit coupling", "program": "dft", "known_error": "We have no test on magnets, and in our tests on 54 other crystals with direct gaps over 1.2 eV, it missed the refractive index measured below the gap by 3% on average."}, "notes": ["In a magnet one shift for all transitions is crude, and those within an ion's own shell, which colour many such crystals, are missing.", "The onsets share the error of HSE06's gap. In our tests on 44 magnetic insulators of 3d metals, HSE06 missed the measured gap, mostly an edge of absorption, by 0.7 eV on average, and was usually too wide.", "Coordinates of k are in the reciprocal axes of the conventional cell.", "The remaining notes are on the crystal's structure and ground state.", "In our tests on oxides, the gap in r²SCAN with a U missed measured ones by 0.5 eV on average, and was about as often too wide as too narrow.", "r²SCAN+U can choose the wrong magnetic order, or give one to a crystal that really has none."], "structure": {"cell": {"a": 5.487, "c": 13.034}, "sites": [["Y", "6a", 0, 0, 0.25], ["Fe", "6b", 0, 0, 0], ["O", "18e", 0.4024, 0, 0.25]], "relaxed_in": "r²SCAN+U (U = 2.5 eV on Fe)", "starting_structure": "a calculated one from the Open Quantum Materials Database"}, "values": {"refractive_index_at_long_wavelengths": 2.18, "electronic_permittivity": 4.76, "refractive_index_at_589_nm": 2.26, "refractive_index_at_589_nm_by_polarisation": {"across c": 2.29, "along c": 2.19}, "birefringence_at_long_wavelengths": 0.094, "birefringence_at_589_nm": 0.099, "abbe_number": 20, "onset_of_direct_absorption_at_1_per_μm_eV": 3.74, "onset_above_band_gap_eV": 0.02, "onset_of_direct_absorption_at_10_per_μm_eV": 3.93, "direct_absorption_at_589_nm_per_μm": 0, "efficiency_of_an_ideal_solar_cell_0.5_μm_thick_by_direct_absorption_percent": 0.4}, "measured": ["Measured on YFeO3 (Pnma): size of the birefringence 0.034 (single crystal, n_a - n_b, light along c, wavelengths 1100-1800 nm; later compensator data somewhat smaller, polarization rotation spectrum)."], "ground_state": {"method": "r²SCAN+U", "program": "dft", "energy_above_hull_meV_per_atom": 74, "magnetic_order": "antiferromagnetic"}, "notes_on_the_results": {"notes": ["Every transition is moved up by 0.98 eV, which makes the least direct gap 3.72 eV, as in HSE06. That is also its band gap.", "The transition across r²SCAN+U's least direct gap, at the zone-boundary point k = (0.5, 0, 0.5), is weak: its Kane energy 2|p|²/m is 0.25 eV, as a mean over polarisations (0.25 across c and 0.24 along c). The first transition at that point whose mean Kane energy is 1 eV or more lies 1.46 eV higher.", "Up to 11 eV, the mean ε₂, smoothed by 0.1 eV, has peaks of 2.2 at 4.3 eV, 9.7 at 5.3 eV and 5.9 at 8.3 eV.", "The remaining notes are on the crystal's structure and ground state.", "The crystal lies 74 meV per atom above another structure of this formula, a measured one (COD 2101386) in space group Pnma."]}, "run_times": {"this_property": ["HSE06 single point (10 atoms, 4×4×4 k-mesh, spin-polarised): 16 s on 16 vCPUs (Intel Xeon).", "r²SCAN+U single point with independent-particle optics (10 atoms, 7×7×7 k-mesh, 92 bands, k·p interpolation between the k-points, spin-polarised): 3.0 min on 4 vCPUs (Intel Xeon).", "r²SCAN+U single point with independent-particle optics (10 atoms, 7×7×7 k-mesh, 1 k-point for the optics, 36 empty bands, spin-polarised): 1.7 min on 4 vCPUs (Intel Xeon).", "Together these used 23 vCPU-minutes."]}}